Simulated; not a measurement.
{"formula": "AlCrS3", "space_group": "Pnma", "property": "band gap and magnetic moments under pressure", "method": {"name": "r²SCAN, from cells of slightly less and more volume with the shape and atoms relaxed, at 0 K", "program": "dft", "known_error": "In our tests of r²SCAN on nine mostly stiff crystals without moments, the gap's dE/d ln V was on average 1.0 eV from the measured one and its dE/dP 7 meV per GPa, though a soft crystal's error per GPa can be many times that, and those tests say nothing of a magnet's slopes."}, "notes": ["The remaining notes are on the crystal's structure and ground state.", "r²SCAN can choose the wrong magnetic order, or give one to a crystal that really has none."], "caution": "Some of these results are doubtful; see the notes after them.", "structure": {"cell": {"a": 9.751, "b": 3.58, "c": 11.819}, "sites": [["Al", "4c", 0.2322, 0.25, 0.2046], ["Cr", "4c", 0.4045, 0.25, 0.8898], ["S", "4c", 0.2618, 0.25, 0.3917], ["S", "4c", 0.4045, 0.25, 0.6812], ["S", "4c", 0.4245, 0.25, 0.0962]], "relaxed_in": "r²SCAN", "starting_structure": "a guess, made by putting other elements into another crystal's structure, and relaxing or resizing it with learned potentials"}, "values": {"gap_slope_with_pressure_meV_per_GPa": -5.8, "gap_slope_with_log_volume_eV": 0.25, "least_direct_gap_slope_with_log_volume_eV": 0.33, "log_moment_slope_with_log_volume": 0.25, "hydrostatic_bulk_modulus_GPa": 43.4}, "ground_state": {"method": "r²SCAN", "program": "dft", "energy_above_hull_meV_per_atom": 0, "band_gap_eV": 2.09, "magnetic_order": "antiferromagnetic"}, "notes_on_the_results": {"notes": ["With 2% less and more volume (steps of 0.02 in ln V), and the shape and atoms relaxed, in the same magnetic order, the pressure changes by +0.91 and −0.83 GPa, which is a bulk modulus of 43.4 GPa. Each 1% of volume changes a by 0.45%, b by 0.22% and c by 0.34%.", "The r²SCAN gap changes by −7 meV when squeezed and by +3 meV when stretched, so dE/d ln V is 0.25 eV and dE/dP is −5.8 meV per GPa. The two sides differ, so that slope is rough.", "The least direct gap changes by −8 meV when squeezed and by +5 meV when stretched, so its dE/d ln V is 0.33 eV and its dE/dP is −7.6 meV per GPa.", "The integral of the spin density's size, which is 0.69 μB per atom, changes by −0.49% when squeezed and by +0.50% when stretched, so d ln m/d ln V is 0.25.", "A slope of under 1 eV in the volume is within the method's error, so even its sign is unsure.", "The remaining notes are on the crystal's structure and ground state.", "Without a U, the gap in r²SCAN of a compound with moments on an open d shell can be several times too narrow."]}, "run_times": {"this_property": ["r²SCAN relaxation in a fixed cell, 6 runs (20 atoms, 96 k-points, spin-polarised): from 26 s (4 steps) to 39 s (3 steps) on 16 vCPUs, summing to 3.4 min.", "r²SCAN single point with band energies, 3 runs (20 atoms, 96 k-points, bands at 47 k-points, spin-polarised): 15 to 28 s each on 16 vCPUs, summing to 70 s.", "Together these used 72 vCPU-minutes."]}}